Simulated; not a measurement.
{"formula": "LaCu3Ru4O12", "space_group": "Im-3", "property": "electron–phonon coupling and superconductivity", "method": {"name": "An attempt at harmonic phonons and their coupling to the electrons by linear response in r²SCAN, without spin–orbit coupling, and then at the isotropic Eliashberg equations, with an assumed μ* of 0.13, the conventional value (arXiv:cond-mat/9604124), which we take at the phonons' root mean square energy", "program": "dft", "known_error": "In our tests on 39 superconductors it gave 0.3 to 5.5 times the measured transition temperature, and typically 1.3 times, on 20 its λ was typically 1.5 times the value inferred from experiment, and a few metals that hardly superconduct, or don't, got transitions of up to 12 K."}, "notes": ["The remaining notes are on the crystal's structure and ground state.", "r²SCAN binds monovalent Cu in oxides too weakly against divalent Cu and the metal, by about 0.1 eV for each Cu atom in our test against measurement. So it makes Cu₂O unstable against CuO and Cu, though the real one is stable.", "Without a U, r²SCAN can turn an insulating oxide or halide with moments into a metal.", "r²SCAN can give a metal moments that are too large, or that the real one lacks, and can choose the wrong order."], "caution": "Some of these results are doubtful; see the notes after them.", "structure": {"cell": {"a": 7.471}, "sites": [["La", "2a", 0, 0, 0], ["Cu", "6b", 0, 0.5, 0.5], ["Ru", "8c", 0.25, 0.25, 0.25], ["O", "24g", 0, 0.1727, 0.3084]], "relaxed_in": "r²SCAN", "starting_structure": "a calculated one from the Materials Project"}, "values": {"electron_phonon_coupling_lambda": null, "superconducting_temperature_K": null}, "measured": ["The measured Sommerfeld coefficient is 137.6 mJ/K² per mole of formula units, at a low temperature, from the specific heat, on a polycrystal (Riegg et al., arXiv:1602.01350, 2016).", "A measured coefficient includes the enhancement of the electrons' mass by phonons and by spin fluctuations."], "ground_state": {"method": "r²SCAN", "program": "dft", "energy_above_hull_meV_per_atom": 9, "magnetic_order": "ferrimagnetic"}, "notes_on_the_results": {"notes": ["No value is given. The ground state has moments, which a run in PBEsol didn't keep, and this calculation is of the crystal without them.", "The run for the linear response has 2.6 times as many states at the Fermi level as the ground state's, so its coupling could be that of another state. Relaxed again, its volume is 0.9% smaller. The run's numbers follow all the same. They may be far off.", "The DFT code relaxed the crystal again in r²SCAN, where its volume is 0.9% smaller. Linear response gave its harmonic phonons and their coupling to the electrons, on a mesh that stands for a supercell 13 Å wide. The electrons' smearing of 0.4 eV, with which the phonons were calculated, can hide a weak charge-density wave. For the sums over the Fermi surface, the phonons and their coupling were interpolated onto a much denser mesh.", "Coupling: λ = 0.64, with 0.93 states per eV per atom at r²SCAN's Fermi level. The density of states is averaged over much less than 0.1 eV, and a mean over that range differs from it. The phonons that couple have a logarithmic mean of 31.7 meV and a root mean square of 40.6 meV, so λ⟨ω²⟩ = 1054 meV². That product goes inversely as the mass of the atoms that move, so it weighs light atoms most, and compares the strength of scattering only between crystals of like masses. The highest phonon is 75.8 meV.", "Phonons under 30.4 meV give half of λ. By wavevector, the 45% of the zone that couples most strongly gives half. The three lowest of the 60 branches give 8%. By the atoms that move, La gives 0.04, Cu gives 0.11, Ru gives 0.15 and O gives 0.34.", "Transition: the isotropic Eliashberg equations give 6.5 K with an assumed repulsion of μ* = 0.13 at the phonons' root mean square energy, 9.3 K with 0.10 and 4.3 K with 0.16. McMillan's formula gives 7.4 K, and Allen and Dynes's 7.6 K.", "The anisotropic equations, which let the gap vary over the Fermi surface as it can in a clean crystal, and follow the density of states away from the Fermi level, give 7.6 K. At a quarter of that temperature, the middle 90% of the states at the Fermi level have gaps of 1.02 to 1.35 meV, a spread of 29% of their mean.", "The coupling makes the electrons 1 + λ = 1.64 times as heavy, and with that their heat capacity over the temperature is γ = 71.85 mJ/(mol K²) per formula unit. The bands alone give a plasma energy of E = 2.5 eV and a Fermi speed of v = 0.17 × 10⁶ m/s, in the mean over directions. Without defects, the London penetration depth is then ħc√(1 + λ)/E = 99 nm. Mitrović's fit gives a superconducting gap of Δ = 1 meV for the isotropic transition, and so a coherence length of ħv/(πΔ(1 + λ)) = 21.2 nm.", "With an eighth of the points on the mesh for the Fermi surface, λ comes out within 1%, and the transition within 0.1 K. The density of states on the mesh for the Fermi surface is 4% above the converged one, so λ is probably about as much too high. The figure that is given for the states at the Fermi level is the converged one, and not the mesh's. The phonons' own mesh wasn't refined.", "The remaining notes are on the crystal's structure and ground state.", "The ground state leaves out spin–orbit coupling, which is strong on Ru, and can change or remove the moments, and with them the order and any gap."]}, "run_times": {"this_property": ["r²SCAN single point, 2 runs (20 atoms): 8 s (4×4×4 k-mesh) and 22 s (8×8×8 k-mesh) on 4 vCPUs (Intel Xeon).", "r²SCAN relaxation (20 atoms, 6×6×6 k-mesh, 7 steps): 10 s on 16 vCPUs (Intel Xeon).", "r²SCAN DFPT electron–phonon coupling with its ground state, Boltzmann resistivity and Eliashberg equations (20 atoms, 6×6×6 k-mesh, 2×2×2 q-mesh, 14×14×14 fine k- and q-mesh): 24 min on 60 vCPUs (Intel Xeon).", "Together these used 24 vCPU-hours."]}}